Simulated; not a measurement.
{"formula": "Na2OsO4", "space_group": "P-62m", "property": "Seebeck coefficient against doping and temperature", "of": {"carriers": "electrons"}, "method": {"name": "Boltzmann equation at a constant relaxation time, on r²SCAN's bands with spin–orbit coupling", "program": "The DFT code and BoltzTraP2 26.3.1", "known_error": "In our tests on 18 doped crystals with gaps under 1 eV in r²SCAN, it missed 76 measured coefficients by 24 μV/K in the median, and nine in ten by under 100. Our checks add no k-points between the lines that a note describes, so a value can occasionally be off by several times what they show, above all where many bands cross near an edge, as in a supercell."}, "notes": ["The undoped values hang on the gap, and the coefficient above all on the assumption that electrons and holes have the same relaxation time. At 300 K they hold only for a perfect crystal, since a real one's defects can outnumber so few carriers.", "Each mass is that of one parabolic band with as many electrons and the same conductivity or Seebeck coefficient. Those are of the electrons alone, and count the undoped crystal's own among them.", "While one sign of carrier conducts, the coefficient depends on how the relaxation time changes with energy, and not on its length. The second set of values has scattering in proportion to the density of states, which in doped crystals missed measurements by more, nearly always falling short, and sometimes had the wrong sign.", "Doping only moves the Fermi level in the static crystal's bands, which is crude at 10²¹ per cm³. Phonon drag and polarons are left out, and whether the crystal can be so doped or so heated isn't calculated.", "The remaining notes are on the crystal's structure and ground state.", "A real form can lie above another if it is made at high pressure or temperature. DFT can also misrank two forms, as r²SCAN puts rutile above anatase, and hcp Co above bcc."], "caution": "Some of these results are doubtful; see the notes after them.", "structure": {"cell": {"a": 9.495, "c": 3.159}, "sites": [["Na", "1a", 0, 0, 0], ["Na", "2d", "1/3", "2/3", 0.5], ["Na", "3g", 0.3049, 0, 0.5], ["Os", "3f", 0.6703, 0, 0], ["O", "3g", 0.5425, 0, 0.5], ["O", "3g", 0.8064, 0, 0.5], ["O", "6j", 0.2159, 0.4325, 0]], "relaxed_in": "r²SCAN", "starting_structure": "a calculated one from the Materials Project"}, "values": {"net_doping_per_cm3": [1e+18, 1e+19, 1e+20, 1e+21], "seebeck_coefficient_microvolt_per_K": {"300 K": [-764, -586, -388, -192], "600 K": [515, 459, -281, -261], "900 K": [385, 384, 348, -171]}, "seebeck_coefficient_with_scattering_by_density_of_states_microvolt_per_K": {"300 K": [-738, -588, -390, -186], "600 K": [541, 528, -136, -242], "900 K": [416, 418, 417, -67]}, "seebeck_coefficient_by_axis_microvolt_per_K": {"a": {"300 K": [-740, -544, -346, -156], "600 K": [19, -180, -431, -258], "900 K": [-32, -49, -193, -275]}, "c": {"300 K": [-772, -600, -402, -202], "600 K": [531, 489, -248, -262], "900 K": [396, 396, 372, -149]}}, "conductivity_over_relaxation_time_1e18_per_ohm_m_s": {"300 K": [0.0013, 0.013, 0.13, 1.2], "600 K": [0.19, 0.13, 0.13, 1.1], "900 K": [1.6, 1.6, 1.1, 1.1]}, "conductivity_over_relaxation_time_by_axis_1e18_per_ohm_m_s": {"a": {"300 K": [0.00049, 0.0049, 0.048, 0.39], "600 K": [0.0088, 0.0091, 0.036, 0.33], "900 K": [0.062, 0.062, 0.068, 0.31]}, "c": {"300 K": [0.0029, 0.028, 0.28, 2.8], "600 K": [0.54, 0.38, 0.33, 2.7], "900 K": [4.8, 4.6, 3.1, 2.8]}}, "undoped_seebeck_coefficient_microvolt_per_K": {"300 K": 900, "600 K": 518, "900 K": 385}, "undoped_seebeck_coefficient_with_scattering_by_density_of_states_microvolt_per_K": {"300 K": 926, "600 K": 541, "900 K": 416}, "undoped_seebeck_coefficient_by_axis_microvolt_per_K": {"a": {"300 K": 242, "600 K": 42, "900 K": -31}, "c": {"300 K": 933, "600 K": 533, "900 K": 396}}, "undoped_conductivity_over_relaxation_time_1e18_per_ohm_m_s": {"300 K": 0.0005, "600 K": 0.19, "900 K": 1.6}, "undoped_conductivity_over_relaxation_time_by_axis_1e18_per_ohm_m_s": {"a": {"300 K": 3.5e-05, "600 K": 0.0089, "900 K": 0.062}, "c": {"300 K": 0.0014, "600 K": 0.56, "900 K": 4.8}}, "undoped_carriers_of_each_sign_per_cm3": {"300 K": 2.6e+16, "600 K": 1.1e+19, "900 K": 9.4e+19}, "fermi_level_above_the_conduction_band_bottom_eV": {"300 K": [-0.19, -0.13, -0.07, 0.0], "600 K": [-0.29, -0.27, -0.18, -0.05], "900 K": [-0.3, -0.3, -0.26, -0.11]}, "conductivity_mass_in_electron_masses": {"300 K": [22, 22, 22, 24], "600 K": [25, 25, 25, 26], "900 K": [28, 28, 28, 28]}, "seebeck_mass_in_electron_masses": {"300 K": [9.5, 9.5, 9.5, 9.0], "600 K": [8.3, 8.3, 8.3, 8.1], "900 K": [6.5, 6.5, 6.5, 6.3]}, "highest_power_factor_over_relaxation_time_1e10_W_per_m_K2_s": {"300 K": 4.4, "600 K": 7.5, "900 K": 3.4}, "doping_at_that_power_factor_per_cm3": {"300 K": 1e+21, "600 K": 1e+21, "900 K": 1e+21}, "seebeck_coefficient_at_that_power_factor_microvolt_per_K": {"300 K": -192, "600 K": -261, "900 K": -171}, "gap_of_these_bands_eV": 0.52}, "ground_state": {"method": "r²SCAN", "program": "dft", "energy_above_hull_meV_per_atom": 10, "magnetic_order": "none"}, "notes_on_the_results": {"notes": ["The undoped crystal's own electrons and holes change the coefficient by 10 μV/K or more up to 10¹⁸ per cm³ at 300 K, up to 10²⁰ at 600 K and up to 10²¹ at 900 K, and the second set's often at heavier doping and lower temperature too. Those values, of which some even have their sign reversed, hang on the gap, and on giving electrons and holes the same relaxation time. r²SCAN usually makes a gap too narrow. HSE06 gives these bands a gap of 1.79 eV.", "The electrons are so heavy that they may hop rather than move in bands, which the calculation assumes.", "The bands have a gap of 0.52 eV, against a gap of 0.52 eV without spin–orbit coupling.", "Within 0.3 eV of their bottom, the conduction bands have minima at L (one valley), at H (2 valleys, in one spin–orbit branch, 0.07 eV higher), at H (one valley, in one spin–orbit branch, 0.08 eV higher), at a point near k = (0, 0, 0.37) (2 valleys, in one spin–orbit branch, 0.10 eV higher) and further off at other points. Here k is in the reciprocal axes of the conventional cell. Valleys with a barrier of under 15 meV between them count as one. Where the coupling parts the spins, a valley that is named for a point may lie beside it. Where two bands cross, the interpolation can make the crossing look like a valley.", "The sums count the calculated bands' states within 1.2 eV of the band edges, with BoltzTraP2's limit on the Fermi function's argument (fd._FD_XMAX) set to 60. For the second set, our script finds the mean squared velocity at each energy in bins of 0.005 meV, on up to eight randomly shifted k-meshes.", "BoltzTraP2 interpolated the bands from 200 k-points that symmetry leaves distinct, and misses further points near the edges by about 1 meV. The crystal's lattice planes lie up to 8.2 Å apart, so each k-point near a band edge was put on a line of 16 across the zone, at right angles to those planes. As a check, the sums were repeated with lines of half as many, with other random shifts. That changes the given tables of Seebeck coefficients and conductivities by 4% or less, with a coefficient's size taken as at least 86 μV/K and at most 500.", "The values without an axis are for grains of all orientations side by side. It can conduct under 5% as well in the plane of a and b as it does at best, so the coefficient there is of little use, and a few carriers of the other sign can set it.", "The highest power factor is sought among the dopings of 10¹⁷ to 10²¹ per cm³ that give the coefficient the carriers' own sign, and leave the Fermi level within 0.5 eV of the gap. At 300, 600 and 900 K it is still rising at one of those limits.", "The remaining notes are on the crystal's structure and ground state.", "The crystal lies 10 meV per atom above another structure of this formula, one built by analogy with a form of Na₂UO₄, in space group Pba2.", "At its size, the gap in r²SCAN is typically 20 to 40% too narrow, by our tests, and can be under half the real one."]}, "run_times": {"this_property": ["r²SCAN+SOC single point with band energies, 2 runs (21 atoms, 81 k-points): 33 s (bands at 28 k-points) and 44 s (bands at 82 k-points) on 16 vCPUs (Intel Xeon).", "r²SCAN+SOC single point with band energies (21 atoms, 81 k-points, bands at 136 k-points): 81 s on 16 vCPUs (Intel Xeon).", "BoltzTraP2, band interpolation and Boltzmann transport, 2 runs (21 atoms, 18 bands): 15 s (95 irreducible k-points) and 19 s (200 irreducible k-points) on 4 vCPUs (AMD EPYC).", "BoltzTraP2, band interpolation and search for valleys (21 atoms, 18 bands, 70 irreducible k-points): 2 s on 4 vCPUs (AMD EPYC).", "Together these used 45 vCPU-minutes."]}}